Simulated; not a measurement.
{"formula": "TaMo3", "space_group": "Immm", "property": "Bader charges", "method": {"name": "r²SCAN, with Bader's analysis of the density", "program": "our DFT code", "known_error": "In our tests on over 100 crystals, our DFT code's and VASP's mean charges of an element differed by 0.01 e in the median, and by about 0.3 e at most, in perchlorates, where our DFT code's match a calculation with all the electrons."}, "notes": ["Sites are numbered by element in the order of the structure's list, and are given only where an element's atoms differ by 0.05 e or more.", "A Bader charge is not an oxidation state: in a salt it's usually smaller, and in an alloy it also counts how the atoms share the space.", "Our own script averages the atoms' charges, and gives any maximum of the density on a bond between two like atoms of a non-metal or metalloid to those atoms.", "Electrons between the atoms, as in an electride, count as an atom's unless the density has a maximum there.", "The values leave out spin–orbit coupling."], "values": {"mean_charges_e": {"Ta": 0.61, "Mo": -0.2}, "charges_of_unlike_sites_e": {"Mo1": -0.28, "Mo2": -0.17}, "mean_basin_volumes_Å3": {"Ta": 15.1, "Mo": 16.5}}, "structure": {"cell": {"a": 3.184, "b": 4.501, "c": 9.013}, "sites": [["Ta", "2a", 0, 0, 0], ["Mo", "2c", 0.5, 0.5, 0], ["Mo", "4j", 0.5, 0, 0.2538]], "relaxed_in": "r²SCAN", "starting_structure": "a calculated one, made by putting other elements into a structure from the Materials Project or the Crystallography Open Database and relaxing it with the learned potential PET-OMat"}, "ground_state": {"method": "r²SCAN", "program": "our DFT code", "energy_above_hull_meV_per_atom": 10, "magnetic_order": "none"}, "notes_on_the_results": {"notes": ["The remaining notes are on the crystal's structure and ground state.", "Another structure of this formula, one from Alexandria in space group Imma, lies 8 meV per atom below the crystal."]}, "run_times": {"this_property": ["Our DFT code, r²SCAN single point with Bader charges (4 atoms, 3,456 k-points): 32 s on 4 vCPUs (AMD EPYC)."]}}